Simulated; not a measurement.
{"formula": "Ba2Pd3Bi5", "space_group": "Ibam", "property": "relaxed structure and formation energy", "method": {"name": "r²SCAN+rVV10", "program": "dft"}, "notes": ["The values with spin–orbit coupling rest on a further run, with no atom moved. All the others leave it out. In our tests on four compounds of Pb, formation energies lay 0.12 eV per atom below measured enthalpies on average without the coupling, and 0.03 below with it.", "The hull is built from a list of measured and predicted phases of these elements, in the same method. Most of those were relaxed by a learned potential and then loosely by DFT, which in a few left the potential's cell as it was.", "In our tests the cohesive energies of 22 transition metals missed by 0.4 eV per atom on average, and a compound carries its elements' errors in proportion.", "Without spin–orbit coupling, which lowers free atoms of Tl, Pb, Bi and Po, the cohesive energy is too high.", "The states at the Fermi level are averaged over about 0.1 eV.", "A label such as Pd1 counts that element's sites, in the structure's order.", "The formation energy is relative to bcc Ba, fcc Pd (ferromagnetic in r²SCAN+rVV10, unlike the real metal; the moments lower that metal by about 10 meV per Pd atom) and rhombohedral Bi.", "Our list of phases has no other structure of this formula, so none was compared."], "structure": {"cell": {"a": 11.138, "b": 14.115, "c": 7.151}, "sites": [["Ba", "8j", 0.2465, 0.3671, 0], ["Pd", "4a", 0, 0, 0.25], ["Pd", "8j", 0.1101, 0.6281, 0], ["Bi", "4b", 0.5, 0, 0.25], ["Bi", "8g", 0, 0.2475, 0.25], ["Bi", "8j", 0.1467, 0.0982, 0]], "relaxed_in": "r²SCAN+rVV10", "before_relaxation": {"source": "a calculated one from the Alexandria database", "space_group": "Ibam", "cell": {"a": 11.352, "b": 14.235, "c": 7.262}, "sites": [["Ba", "8j", 0.247, 0.3665, 0], ["Pd", "4a", 0, 0, 0.25], ["Pd", "8j", 0.1109, 0.6282, 0], ["Bi", "4b", 0.5, 0, 0.25], ["Bi", "8g", 0, 0.2473, 0.25], ["Bi", "8j", 0.1471, 0.0981, 0]]}}, "values": {"formation_energy_eV_per_atom": -0.622, "energy_above_hull_meV_per_atom": 49, "cohesive_energy_eV_per_atom": 3.67, "band_gap_eV": 0.0, "states_at_fermi_level_per_eV_per_atom": 0.42, "unenhanced_sommerfeld_coefficient_mJ_per_K2_per_mol_of_atoms": 0.99, "density_g_per_cm3": 9.68, "volume_Å3_per_atom": 28.11, "magnetic_order": "none", "formation_energy_with_spin_orbit_eV_per_atom": -0.597, "band_gap_with_spin_orbit_eV": 0.0, "states_at_fermi_level_with_spin_orbit_per_eV_per_atom": 0.42, "dimensions_of_bonding": 3, "is_polar": false, "nearest_neighbours_Å": {"Pd–Bi": 2.74, "Ba–Bi": 3.47}, "neighbours": {"Ba": "10 Bi at 3.47 to 3.96 Å and 7 Pd at 3.73 to 3.98 Å [1 more Bi at 4.48 Å]", "Pd1": "6 Bi (4 at 2.79 and 2 at 3.49 Å), 2 Pd at 3.58 Å and 4 Ba at 3.83 Å", "Pd2": "5 Bi (1 at 2.74, 2 at 2.79 and 2 at 2.82 Å) and 5 Ba at 3.73 to 3.98 Å", "Bi1": "4 Pd at 2.82 Å, 4 Bi (2 at 3.56 and 2 at 3.58 Å) and 4 Ba at 3.78 Å", "Bi2": "3 Pd (2 at 2.79 and 1 at 3.49 Å, the nearest two 102° apart), 5 Bi (2 at 3.21, 1 at 3.56 and 2 at 3.58 Å) and 4 Ba (2 at 3.69 and 2 at 3.71 Å)", "Bi3": "3 Pd (1 at 2.74 and 2 at 2.79 Å), 2 Bi at 3.21 Å and 4 Ba (1 at 3.47, 2 at 3.80 and 1 at 3.96 Å) [1 more Ba at 4.48 Å]"}, "lowest_mixture_of_other_formulas": [{"formula": "BaPdBi2", "space_group": "Cmcm", "share_of_atoms": 0.8, "formation_energy_eV_per_atom": -0.762, "structure_is_by_analogy": true}, {"formula": "PdBi", "space_group": "P6_3/mmc", "share_of_atoms": 0.2, "formation_energy_eV_per_atom": -0.306, "structure_is_from": "the Materials Project"}], "energy_above_that_mixture_meV_per_atom": 49}, "notes_on_the_results": {"notes": ["DFT reaches this structure both by itself and after a learned potential has taken the relaxation's first steps. No distortion of lower symmetry was looked for, except any that an order of spins or orbitals brings, so the crystal may be unstable against one.", "No lower state came from starting with parallel or opposed spins."], "on_the_method": {"known_error": "On compounds with a large volume per atom in our tests, it missed measured formation enthalpies by 0.06 eV per atom and volumes by 1.7% on average. Its competing phases and elements may have used any of our builds. Put on one zero, their energies agreed within 0.13 meV per atom in nine of ten, but about one magnetic run in fifty ended in another state."}}, "run_times": {"relaxation_and_ground_state": ["The learned potential PET-MAD, first guess at the structure, which DFT may not use (20 atoms): 14 s on 4 vCPUs (AMD EPYC).", "r²SCAN+rVV10 single point, 13 runs: from 8 s (20 atoms, 24 k-points, spin-polarised) to 1.9 min (40 atoms, 48 k-points, spin-polarised, light settings) on 16 vCPUs, summing to 6.2 min.", "r²SCAN+rVV10 relaxation, 2 runs (20 atoms): 15 s (24 k-points, 5 steps) and 19 s (72 k-points, 7 steps) on 16 vCPUs.", "r²SCAN+rVV10 single point with band energies (20 atoms, 96 k-points, bands at 76 k-points): 33 s on 16 vCPUs (AMD EPYC).", "r²SCAN+rVV10 single point with density of states (20 atoms, 45 k-points, 360-point k-mesh for the density of states): 25 s on 16 vCPUs (Intel Xeon).", "r²SCAN+rVV10+SOC single point with density of states (20 atoms, 45 k-points, 360-point k-mesh for the density of states): 1.8 min on 16 vCPUs (Intel Xeon).", "Together these used 2.5 vCPU-hours."]}}